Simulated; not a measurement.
{"formula": "HgSb2S4", "space_group": "C2/m", "property": "Mössbauer parameters", "of": {"nucleus": "121Sb"}, "method": {"name": "r²SCAN+rVV10", "program": "dft", "known_error": "In our tests its isomer shifts missed 16 measured ones by 0.5 mm/s on average, and its quadrupole couplings missed 83 measured ones of various elements, three of them Sb's, by 10% in the median."}, "notes": ["The parameters are for atoms at rest. Velocities are for the γ ray of 37.13 keV. The coupling is eQVzz, for the ground level's tabulated quadrupole moment Q of −543 mb (Stone, IAEA, INDC(NDS)-0833, 2021). A site's number counts its element's sites in the structure's order.", "The isomer shift is against InSb, from the density at the nucleus by a straight line that is fitted to the measured shifts of 16 sites. In our tests that line put InSb itself at +0.47 mm/s, and not at zero. How well it ranks similar crystals hasn't been tested.", "Spin–orbit coupling is left out, which can move the gradients at and beside Hg and Sb. In our tests it moved some heavy elements' by next to nothing, and Bi's in Bi₂Se₃ by over half.", "The remaining notes are on the crystal's structure and ground state.", "The gap in r²SCAN+rVV10 is typically 20 to 30% too narrow, by our tests."], "values": {"sites": {"Sb1": {"isomer_shift_mm_per_s": -6.68, "quadrupole_coupling_mm_per_s": 8.08, "Vzz_1e21_V_per_m2": -18.4, "asymmetry": 0.09, "Vzz_axis": "towards a neighbouring S"}, "Sb2": {"isomer_shift_mm_per_s": -6.68, "quadrupole_coupling_mm_per_s": 9.13, "Vzz_1e21_V_per_m2": -20.8, "asymmetry": 0.03, "Vzz_axis": "towards a neighbouring S"}}, "mean_isomer_shift_mm_per_s": -6.68}, "structure": {"cell": {"a": 14.534, "b": 3.938, "c": 13.705, "beta": 116.98}, "sites": [["Hg", "2a", 0, 0, 0], ["Hg", "2c", 0, 0, 0.5], ["Sb", "4i", 0.2315, 0, 0.3698], ["Sb", "4i", 0.3462, 0, 0.1307], ["S", "4i", 0.0115, 0, 0.8332], ["S", "4i", 0.1543, 0, 0.6645], ["S", "4i", 0.3071, 0, 0.9354], ["S", "4i", 0.3624, 0, 0.565]], "relaxed_in": "r²SCAN+rVV10", "starting_structure": "a calculated one from the Open Quantum Materials Database"}, "ground_state": {"method": "r²SCAN+rVV10", "program": "dft", "energy_above_hull_meV_per_atom": 2, "magnetic_order": "none"}, "notes_on_the_results": {"notes": ["By Löwdin's projections, Sb1's valence shell holds 1.89 s and 2.35 p electrons, of which the p orbital along the axis of Vzz holds 0.85 electrons, and the two across it 0.75 each on average; Sb2's valence shell holds 1.89 s and 2.34 p electrons, of which the p orbital along the axis of Vzz holds 0.86 electrons, and the two across it 0.74 each on average. These counts move charge from anions to cations, so they compare only between sites with like neighbours, and to about 0.03 electron. In our tests an imbalance of under 0.2 electron followed the gradient poorly. In a few test crystals an s electron was worth about −19 mm/s of shift, and a p electron +1."]}, "run_times": {"this_property": ["r²SCAN+rVV10 single point with electric field gradients (14 atoms, 135 k-points): 13 s on 16 vCPUs (Intel Xeon).", "r²SCAN+rVV10 single point (14 atoms, 135 k-points): 25 s on 16 vCPUs (Intel Xeon).", "Together these used 10 vCPU-minutes."]}}